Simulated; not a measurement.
{"material": "amorphous As₃₉Ge₆Te₅₅", "nominal_atomic_percent": {"As": 39.0, "Ge": 6.0, "Te": 55.0}, "how_its_cells_were_made": "A learned potential (a NEP) cooled 6 melts of about 100 atoms (starting temperature 1200 K) at 0.7 K/ps, under 0.3 GPa, and another, PET-MAD, annealed them. VASP, in r²SCAN+rVV10 without spin, then relaxed each glass's atoms and volume at 0 K. The melts were cooled under a load, which was chosen to bring six trial glasses near their measured densities. So fast a quench leaves more disorder than a real glass has, and the composition may really crystallise or unmix.", "cell": "Number 6 of 6. One cell's values scatter about the glass's.", "atoms_in_the_cell": {"As": 40, "Ge": 6, "Te": 56}, "structure": {"method": "A learned potential's quench, last relaxed in r²SCAN+rVV10 by our DFT code.", "cubic_cell_side_angstrom": 14.851, "positions_angstrom": {"As": [[3.54, 7.94, 3.21], [7.58, 0.34, 6.13], [4.75, 4.45, 13.49], [5.88, 12.37, 4.6], [3.34, 7.89, 12.32], [13.83, 11.76, 7.57], [5.95, 9.86, 13.89], [13.02, 12.74, 14.61], [8.57, 13.04, 6.89], [11.23, 3.19, 1.7], [13.18, 0.78, 3.05], [5.76, 7.57, 12.97], [1.91, 1.68, 6.63], [12.71, 5.73, 14.07], [2.72, 3.57, 7.97], [13.32, 2.92, 11.26], [10.73, 8.2, 8.52], [3.07, 2.85, 10.3], [12.95, 11.05, 9.79], [9.35, 1.25, 4.63], [5.49, 6.29, 0.21], [8.35, 10.26, 13.19], [8.88, 2.38, 12.3], [6.37, 14.67, 3.99], [6.65, 6.31, 3.13], [4.0, 13.01, 12.21], [0.96, 13.42, 1.76], [0.31, 0.96, 1.67], [13.41, 3.73, 0.57], [3.64, 13.93, 9.89], [3.19, 7.06, 0.93], [12.53, 10.46, 0.6], [13.41, 7.79, 2.42], [0.82, 3.34, 5.09], [8.51, 14.51, 2.8], [1.88, 2.14, 3.2], [13.21, 2.92, 5.28], [4.33, 5.77, 4.04], [14.52, 7.18, 0.2], [13.98, 9.3, 13.82]], "Ge": [[11.21, 11.19, 4.04], [7.79, 3.25, 4.56], [9.36, 4.68, 0.92], [13.65, 9.43, 6.77], [6.51, 5.0, 7.39], [7.95, 1.1, 0.93]], "Te": [[10.16, 2.64, 7.25], [4.41, 6.74, 6.52], [2.36, 5.56, 13.21], [12.87, 13.49, 10.83], [3.47, 13.82, 1.02], [1.34, 10.06, 10.66], [1.55, 12.08, 12.52], [8.1, 9.29, 6.12], [8.09, 4.62, 13.41], [6.16, 0.61, 13.99], [14.34, 10.25, 2.51], [5.61, 12.48, 8.64], [7.14, 3.5, 1.99], [10.99, 13.19, 5.94], [0.73, 5.28, 8.21], [13.36, 7.94, 8.94], [0.19, 6.74, 4.23], [1.24, 0.9, 10.62], [8.79, 14.09, 9.34], [5.49, 4.95, 9.97], [9.24, 7.15, 10.64], [0.12, 0.43, 8.07], [1.61, 13.18, 4.28], [4.39, 11.64, 2.53], [5.33, 10.86, 11.47], [10.94, 12.65, 13.0], [1.52, 11.37, 8.25], [11.23, 0.5, 9.18], [5.12, 1.25, 9.92], [1.09, 9.0, 5.53], [5.97, 8.83, 2.54], [5.52, 3.04, 5.93], [11.71, 13.81, 1.8], [3.63, 6.93, 9.67], [8.58, 10.52, 3.58], [9.32, 7.15, 1.74], [8.89, 11.93, 0.24], [12.12, 8.69, 12.14], [2.74, 9.38, 14.76], [13.98, 14.1, 5.12], [4.01, 2.41, 0.13], [10.4, 10.72, 9.17], [5.33, 9.38, 6.38], [10.91, 3.97, 11.57], [11.53, 8.81, 5.41], [7.32, 8.63, 9.45], [13.08, 4.06, 7.64], [1.97, 4.23, 1.59], [9.79, 8.02, 13.72], [10.14, 1.3, 14.36], [8.25, 5.82, 5.24], [13.97, 5.41, 11.73], [13.92, 1.88, 13.6], [8.72, 4.32, 8.87], [4.25, 13.49, 6.41], [12.12, 4.82, 3.7]]}}, "density": {"method": "The volume that VASP's r²SCAN+rVV10 gave after the learned potential's quench.", "known_error": "It was about 4% under the measured density in 32 chalcogenide glasses and films.", "g_per_cm3": 5.36}, "thermal_conductivity": {"method": "Calculated by the harmonic theory of Allen and Feldman, in r²SCAN+rVV10 without spin, by our plane-wave PAW DFT code. That relaxed the cell's atoms again at its volume, to 0.003 eV/Å, and found its force constants by perturbation theory, at 300 eV and Γ. They were interpolated to 4×4×4 wavevectors. The long-ranged forces of the Born charges are left out in this cell, where the filled and empty levels at that k-point, which may be a defect's, lie within 0.5 eV, and the levels there are smeared by 0.05 eV. A mode's diffusivity sums its couplings to the others by the heat flux, and we gave that sum's delta function a Gaussian's standard deviation of 0.3 meV, which is four spacings of the lower half of the modes. The modes have Bose–Einstein statistics, and the structure is frozen at every temperature. Anharmonicity, the long free paths of sound waves, any electrons' heat and a film's interfaces are left out.", "known_error": "It usually reads low, and it failed its check on changes. For about 35 chalcogenide glasses and films at room temperature, it gave a median of about 0.75 of the measured value, and 0.6 to 1.15 for eight in ten. Most bulk selenides read about 0.7, as did Ge₂Sb₂Te₅, the best-measured film, while one laboratory's films and two Te-rich glasses mostly read high. It followed the changes among bulk Ge–Ga–Se glasses, but among like tellurides it did worse than assuming none. Other temperatures are unchecked, and many such glasses soften or crystallise below 600 K.", "at_300_k_w_per_m_k": 0.135, "along_x_y_and_z_at_300_k_w_per_m_k": [0.125, 0.134, 0.146], "by_temperature_w_per_m_k": {"100 K": 0.127, "150 K": 0.132, "200 K": 0.134, "250 K": 0.134, "300 K": 0.135, "400 K": 0.136, "500 K": 0.136, "600 K": 0.136}}, "run_times": ["r²SCAN+rVV10 relaxation, perturbation theory and Allen–Feldman sums in our DFT code (102 atoms): 2,966 s on 16 vCPUs (AMD EPYC)."]}